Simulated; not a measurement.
{"formula": "Co3U2O8", "space_group": "Pnnm", "property": "orbital make-up of the electronic states", "method": {"name": "r²SCAN+U (U = 2.3 eV on Co and 1 eV on uranium), with Löwdin's projections of the states", "program": "dft", "known_error": "We haven't tested it with a U on an f shell, and without a U another choice of orbitals often changes a share by 10 to 60% of itself, and typically moves a centre by 0.1 eV, or by 0.3 for an early metal's d and 0.7 for a metal's p."}, "notes": ["The DFT code projects the states on free atoms' orbitals, made orthogonal by Löwdin's method, and our own script averages over energy, so counts and shares are approximate.", "A shell's centre is the mean energy of the middle 80% of its filled states, over all its element's atoms, and its marks are the means around their 10% and 90% points. Its count includes its share of the bonds, so a formally empty shell has one too.", "What a shell has below the lowest energy that is counted, as in the 2s bands of N, O and F, is left out, so its count can be short.", "Energies are from the valence-band top, and states are counted down to −12 eV. A shell may have gaps between its marks, so its centre is a mean and needn't be a level. Weight in a distant band can pull a mark far out, and the centre too.", "The U lowers the filled states of the shell that it acts on and raises the empty ones, so these figures depend on its size.", "In reality the 5f states of U are much changed by spin–orbit coupling and by correlation, which are left out, so their figures are only a rough guide.", "The shares of the highest filled and the lowest empty state are means over any states that are degenerate with them. Those within 0.3 eV can differ, since a flatter band nearby can outweigh that state.", "The rest of the states lies in shells that aren't named, such as most elements' outer s, or in no orbital, as between the atoms. Most metals' empty p shells aren't projected on, so their neighbours' counts and shares take in part of that weight.", "The d shell of U is wide enough to take in part of the neighbours' states, so its weight in the filled states can be too high.", "The remaining notes are on the crystal's structure and ground state.", "The ground state's moments on uranium are the spins alone, without the orbital moments that spin–orbit coupling brings. The real moments on uranium, and their order, may be quite different, or they may vanish.", "In our tests on oxides, the gap in r²SCAN with a U missed measured ones by 0.5 eV on average, and was about as often too wide as too narrow.", "With spin–orbit coupling a gap in r²SCAN+U is usually too narrow, so it needn't be nearer the real one than the gap without.", "r²SCAN+U can choose the wrong magnetic order, or give one to a crystal that really has none."], "caution": "The crystal's structure or ground state is in some doubt; see the notes after the results.", "structure": {"cell": {"a": 5.123, "b": 10.349, "c": 6.121}, "sites": [["Co", "2a", 0, 0, 0], ["Co", "4f", 0, 0.5, 0.2388], ["U", "4g", 0.4571, 0.2676, 0], ["O", "4g", 0.1989, 0.4111, 0], ["O", "4g", 0.3195, 0.9017, 0], ["O", "8h", 0.2036, 0.1493, 0.2318]], "relaxed_in": "r²SCAN+U (U = 2.3 eV on Co and 1 eV on uranium)", "starting_structure": "a measured one from the Crystallography Open Database"}, "values": {"filled_shells": {"Co 3d": {"electrons_per_atom": 7.2, "centre_eV": -2.99, "lower_mark_eV": -5.6, "upper_mark_eV": -0.6}, "U 6d": {"electrons_per_atom": 1.6, "centre_eV": -4.18, "lower_mark_eV": -5.9, "upper_mark_eV": -1.9}, "U 5f": {"electrons_per_atom": 2.6, "centre_eV": -1.45, "lower_mark_eV": -4.0, "upper_mark_eV": 0.0}, "O 2p": {"electrons_per_atom": 4.8, "centre_eV": -3.26, "lower_mark_eV": -5.5, "upper_mark_eV": -1.2}}, "shares_within_0.3_eV_of_the_valence_band_top_percent": {"U 5f": 96, "O 2p": 2, "Co 3d": 1}, "shares_within_0.3_eV_of_the_conduction_band_bottom_percent": {"U 5f": 74, "Co 3d": 18, "O 2p": 4, "U 6d": 1, "the rest": 2}, "shares_of_the_highest_filled_state_percent": {"U 5f": 96, "O 2p": 2, "Co 3d": 2}, "shares_of_the_lowest_empty_state_percent": {"U 5f": 90, "O 2p": 3, "Co 3d": 2, "U 6d": 1, "the rest": 3}}, "ground_state": {"method": "r²SCAN+U", "program": "dft", "energy_above_hull_meV_per_atom": 19, "magnetic_order": "antiferromagnetic"}, "notes_on_the_results": {"notes": ["The remaining notes are on the crystal's structure and ground state.", "The electrons with a U may settle in several states, and this is the lowest that a search found in this cell.", "The ground state's band edges weren't searched for again with spin–orbit coupling, so its gap with that may be too wide."]}, "run_times": {"this_property": ["r²SCAN+U single point with density of states (52 atoms, 45 k-points, 330-point k-mesh for the density of states, spin-polarised): 10 min on 16 vCPUs (AMD EPYC)."]}}